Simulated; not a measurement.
{"formula": "Ba2Ni(PO4)2", "space_group": "P2_1/c", "property": "magnetic ground state among collinear orders", "method": {"name": "r²SCAN+U (U = 2.4 eV on Ni)", "program": "dft", "known_error": "On oxides and halides with a U in our tests, it told rightly whether a magnet has a net moment or is an antiferromagnet in 158 of 184, missed measured ordered moments by 0.3 μB on average, and gave an order to 10 of 11 that really have none. Its competing phases and elements may have used one too. Put on one zero, their energies agreed within 0.13 meV per atom in nine of ten, but about one magnetic run in fifty ended in another state."}, "notes": ["The moments are spins alone, and a site's is that within a sphere whose radius is about 0.4 of its atom's shortest bond.", "A label such as O4 counts that element's sites, in the structure's order.", "In our tests on oxides of divalent Mn or Ni, the gap in r²SCAN with a U was mostly too narrow, by up to 1.8 eV."], "caution": "Some of these results are doubtful; see the notes after them.", "structure": {"cell": {"a": 5.325, "b": 8.826, "c": 16.908, "beta": 107.63}, "sites": [["Ba", "4e", 0.029, 0.1536, 0.2699], ["Ba", "4e", 0.1786, 0.7044, 0.981], ["Ni", "4e", 0.4081, 0.0105, 0.1335], ["P", "4e", 0.1902, 0.0851, 0.9214], ["P", "4e", 0.4185, 0.113, 0.6665], ["O", "4e", 0.0946, 0.6349, 0.6265], ["O", "4e", 0.2269, 0.0848, 0.0141], ["O", "4e", 0.2433, 0.0291, 0.5892], ["O", "4e", 0.2407, 0.5711, 0.3873], ["O", "4e", 0.2921, 0.6141, 0.8335], ["O", "4e", 0.3095, 0.2233, 0.1666], ["O", "4e", 0.3874, 0.1939, 0.8999], ["O", "4e", 0.3918, 0.0315, 0.7447]], "relaxed_in": "r²SCAN+U (U = 2.4 eV on Ni)", "starting_structure": "a measured one from the Crystallography Open Database"}, "values": {"magnetic_order": "antiferromagnetic", "kind_of_order_is_decided_in_this_method": true, "net_moment_μB_per_formula_unit": 0.0, "site_moments_μB": {"Ni": [1.73, -1.73], "O4": [0.03, -0.03]}, "list_of_orders": [{"order": "the ground state's order (spins opposed in none of the Ni–Ni pairs at 4.90 Å, all at 5.24 Å and all at 5.80 Å)", "energy_meV_per_magnetic_atom": -1.8}, {"order": "spins opposed in all of the Ni–Ni pairs at 4.90 Å, none at 5.24 Å and all at 5.80 Å", "energy_meV_per_magnetic_atom": -1.7}, {"order": "spins opposed in none of the Ni–Ni pairs at 4.90 Å, all at 5.24 Å and half at 5.80 Å", "energy_meV_per_magnetic_atom": -1.4}, {"order": "spins opposed in all of the Ni–Ni pairs at 4.90 Å, none at 5.24 Å and half at 5.80 Å", "energy_meV_per_magnetic_atom": -1.4}, {"order": "parallel spins", "energy_meV_per_magnetic_atom": 0}]}, "ground_state": {"method": "r²SCAN+U", "program": "dft", "energy_above_hull_meV_per_atom": 19}, "notes_on_the_results": {"notes": ["By their coarse meshes of k-points, the list's energies can be several meV off.", "Spins are parallel out to 4.90 Å, and opposed in all of the Ni–Ni pairs at 5.24 Å and in all at 5.33 Å. The spins form alternating (120) layers, 3.3 Å apart.", "This is the lowest state found from 14 collinear starts. The list's distances and energies, per Ni, are from rougher runs with fewer k-points, on the structure relaxed from parallel spins. With the full k-points, and relaxed only where that promised a gain, this state lies 1.8 meV per Ni below parallel spins. Relaxing this order promised next to no gain, so its structure is the one to which the parallel start relaxed. The list leaves out further states, from −1.1 up."]}}